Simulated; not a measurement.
{"formula": "Sr3InRhO6", "space_group": "R-3c", "property": "elastic stiffness", "method": {"name": "r²SCAN, from the stresses under strains of about 1% with the atoms relaxed, at 0 K", "program": "dft", "known_error": "In our tests of r²SCAN on semiconductors and insulators without moments, the bulk modulus was typically 6% from the measured one (167 crystals), and the shear modulus 4%, mostly too high (57)."}, "notes": ["The constants are the independent ones, in Voigt's notation, with x along a and y in the plane of a and b.", "The first three moduli are a polycrystal's, as Hill's means of Reuss's and Voigt's bounds, and they give the sound speeds and the Debye temperature. The hydrostatic bulk modulus is a single crystal's, in the limit of zero pressure. The minimum conductivity is Cahill's estimate of what vibrations alone would carry in the same solid fully disordered, at high temperature, and isn't the crystal's.", "An elastically stable crystal can still have unstable vibrations.", "The remaining notes are on the crystal's structure and ground state.", "The gap of an oxide of Zn, Cd, In or tetravalent Sn in r²SCAN is often half the real one."], "structure": {"cell": {"a": 9.631, "c": 11.425}, "sites": [["Sr", "18e", 0.3694, 0, 0.25], ["In", "6a", 0, 0, 0.25], ["Rh", "6b", 0, 0, 0], ["O", "36f", 0.0206, 0.1748, 0.385]], "relaxed_in": "r²SCAN", "starting_structure": "a calculated one from the Materials Project"}, "values": {"bulk_modulus_GPa": 121, "shear_modulus_GPa": 64.4, "young_modulus_GPa": 164, "poisson_ratio": 0.27, "elastically_stable": true, "elastic_constants_GPa": {"C11": 199, "C12": 77.2, "C13": 70.4, "C33": 258, "C44": 61.2, "C14": 10.6}, "density_g_per_cm3": 6.26, "hydrostatic_bulk_modulus_GPa": 120, "bulk_modulus_bounds_GPa": [120, 121], "shear_modulus_bounds_GPa": [63.0, 65.9], "universal_anisotropy_index": 0.24, "bulk_over_shear_modulus": 1.87, "young_moduli_along_x_y_z_GPa": [158, 158, 222], "linear_compressibilities_along_x_y_z_per_TPa": [3.06, 3.06, 2.21], "longitudinal_sound_speed_km_per_s": 5.75, "transverse_sound_speed_km_per_s": 3.21, "mean_sound_speed_km_per_s": 3.57, "debye_temperature_K": 442, "minimum_lattice_thermal_conductivity_W_per_m_K": 1.2}, "ground_state": {"method": "r²SCAN", "program": "dft", "energy_above_hull_meV_per_atom": 0, "magnetic_order": "none"}, "run_times": {"this_property": ["r²SCAN relaxation in a fixed cell for the elastic constants, 5 runs (22 atoms, 54 k-points): from 9 s (2 steps) to 21 s (4 steps) on 16 vCPUs (AMD EPYC), summing to 76 s."]}}